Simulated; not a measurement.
{"formula": "RbCoPuCl6", "space_group": "C2", "property": "magnetic ground state among collinear orders", "method": {"name": "r²SCAN+U+rVV10 (U = 2.3 eV on Co)", "program": "dft", "known_error": "On oxides and halides with a U in our tests, it told rightly whether a magnet has a net moment or is an antiferromagnet in 158 of 184, missed measured ordered moments by 0.3 μB on average, and gave an order to 10 of 11 that really have none."}, "notes": ["The moments are spins alone, and a site's is that within a sphere whose radius is about 0.4 of its atom's shortest bond.", "A label such as Cl2 counts that element's sites, in the structure's order.", "The values with spin–orbit coupling rest on a further run, with no atom moved and the spins started along c. All the others leave it out. A small change in an actinide's spin doesn't show that the coupling matters little.", "The crystal's structure is within 0.1 Å of space group P312.", "A partly filled 5f shell has several states in r²SCAN, and a calculation can end in one that is up to 0.1 eV per atom above the lowest, with another gap and another ranking of the magnetic orders.", "The moments on plutonium are the spins alone, without the orbital moment, which opposes the spin and is usually as large or larger. The real moments on plutonium, and their order, may be quite different, or they may vanish. With five 5f electrons plutonium's real moment is about 1 μB at most, and with six it is zero, so a larger spin here doesn't mean a larger real moment.", "r²SCAN puts the filled 5f levels of plutonium too high and the empty ones too low, so the real gap may be much wider than r²SCAN's, as it was by 1.5 to 2 eV in our tests of three dioxides.", "With spin–orbit coupling a gap in r²SCAN+U+rVV10 is usually too narrow, so it needn't be nearer the real one than the gap without.", "With a U, an order of the d orbitals can distort a crystal far more than it really does."], "caution": "Some of these results are doubtful; see the notes after them.", "structure": {"cell": {"a": 6.733, "b": 11.718, "c": 7.029, "beta": 90.08}, "sites": [["Rb", "2a", 0, 0, 0], ["Co", "2b", 0, 0.3339, 0.5], ["Pu", "2b", 0, 0.6654, 0.5], ["Cl", "4c", 0.1285, 0.4862, 0.2904], ["Cl", "4c", 0.1594, 0.1919, 0.2924], ["Cl", "4c", 0.2031, 0.8235, 0.2946]], "relaxed_in": "r²SCAN+U+rVV10 (U = 2.3 eV on Co)", "starting_structure": "a calculated one from the Alexandria database"}, "values": {"magnetic_order": "ferrimagnetic", "kind_of_order_is_decided_in_this_method": false, "net_moment_μB_per_formula_unit": 2.0, "magnetisation_T": 0.084, "site_moments_μB": {"Co": -2.68, "Pu": 4.7, "Cl2": -0.04, "Cl3": -0.05, "Cl1": -0.05}, "with_spin_orbit": {"sizes_of_spin_moments_μB": {"Co": 2.68, "Pu": 4.54}, "net_spin_moment_μB_per_formula_unit": 1.86}, "without_it_on_the_same_k_points": {"sizes_of_spin_moments_μB": {"Co": 2.68, "Pu": 4.7}, "net_spin_moment_μB_per_formula_unit": 2.0}, "list_of_orders": [{"order": "spins opposed in all of the Co–Pu pairs at 3.89 Å, none at 3.93 Å and none of the Co–Co pairs at 7.00 Å", "energy_meV_per_magnetic_atom": -6.6}, {"order": "spins opposed in all of the Co–Pu pairs at 3.89 Å, none at 3.93 Å and all of the Co–Co pairs at 7.00 Å", "energy_meV_per_magnetic_atom": -6.4}, {"order": "spins opposed in all of the Co–Pu pairs at 3.89 Å, all at 3.93 Å and all of the Co–Co pairs at 7.00 Å", "energy_meV_per_magnetic_atom": -4.4}, {"order": "the ground state's order (spins opposed in all of the Co–Pu pairs at 3.89 Å, all at 3.93 Å and none of the Co–Co pairs at 7.00 Å)", "energy_meV_per_magnetic_atom": -4.4}, {"order": "parallel spins", "energy_meV_per_magnetic_atom": 0}]}, "ground_state": {"method": "r²SCAN+U+rVV10", "program": "dft", "energy_above_hull_meV_per_atom": 67}, "notes_on_the_results": {"notes": ["By their coarse meshes of k-points, the list's energies can be several meV off.", "The crystal's relaxation began in space group P312 with 9 atoms in the primitive cell, and didn't keep that symmetry.", "The magnetic order is undecided, since the lowest states are too close to rank with confidence. One of them has opposed spins and no net moment, and the values are for another. Spins are opposed in all of the Co–Pu pairs at 3.88 Å and in all at 3.90 Å.", "This is the lowest state found from 17 collinear starts. The list's distances and energies, per Co or Pu atom, are from rougher runs with fewer k-points, on the structure relaxed from parallel spins. With the two compared states relaxed and with the full k-points, this state lies 8.8 meV per Co or Pu atom below parallel spins. The order that is lowest in the list has no final run to set against this one, so the pattern of the opposed spins is in doubt. The list leaves out further states, from −3.5 up.", "The electrons with a U may settle in several states, and this is the lowest that a search found in this cell. The orbitals with a U have less symmetry than the starting structure, and the atoms were free to follow. A run that starts from free atoms' orbitals, with high parallel spins, ends instead in a metal. That lies 115 meV per atom above the lowest state that a search of the orbitals finds, with both on a starting guess that a learned potential had relaxed and DFT hadn't."]}}